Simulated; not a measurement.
{"formula": "BaSn2O2(OH)2", "space_group": "P2_1/m", "property": "point defect", "of": {"defect": "N on O's site", "site": ["O", "2e", 0.7942, 0.25, 0.7081]}, "method": {"name": "HSE06 supercell at one k-point, with the atoms held where r²SCAN+rVV10 left them after a search in PBEsol, and corrected for its size", "program": "VASP 6.6.1, with our DFT code for the band gap and the permittivities, and pydefect 0.10.1 for the correction", "known_error": "Only two deep acceptors' levels were checked, which were 0.06 and 0.13 eV deeper than measured; it binds localised holes less deeply than our study in r²SCAN, by up to 2 eV in the widest gaps."}, "notes": ["Charges from +1 to −3 were calculated, in a supercell of 72 atoms whose images lie 10.3 Å apart. There, at one mean-value k-point, away from Γ, VASP relaxed 19 defect structures with PBEsol, and then, with r²SCAN+rVV10, the best at each charge that the defect held. A relaxation stops, often at its first step in the second functional, once it is predicted to gain under 4 meV more in the first or 8 meV in the second, and that gain is counted. One that runs out of steps may have up to 50 meV left. The size correction (after Kumagai and Oba) uses a static permittivity of 7.1 to 15.0 by axis. Of three sites it is on the one that is lowest at a charge of −1, by 0.77 and 0.95 eV in PBEsol. Its other charges were started only there, and on another site its levels may differ. Of the four sites that O has, only three were calculated.", "VASP then ran HSE06 on three of the defect's structures and on the perfect cell, with the atoms held. Those are the states that were stable in r²SCAN or might become so, and the hybrid hasn't tested any other charge. The valence-band top is the perfect cell's highest level, moved by r²SCAN's step from its k-point to the true top, and the gap of 2.7 eV is HSE06's by our DFT code. These values leave out spin–orbit coupling, which hardly changes the ground state's gap.", "Only the nearest neighbours are listed, so longer bonds may be left out.", "The remaining notes are on the crystal's structure and ground state.", "The gap in r²SCAN+rVV10 is typically 20 to 30% too narrow, by our tests."], "caution": "Some of these results are doubtful; see the notes after them.", "structure": {"cell": {"a": 7.181, "b": 5.731, "c": 7.514, "beta": 108.46}, "sites": [["Ba", "2e", 0.191, 0.25, 0.4351], ["Sn", "2e", 0.0873, 0.25, 0.8927], ["Sn", "2e", 0.6475, 0.25, 0.1425], ["O", "2e", 0.5289, 0.25, 0.3593], ["O", "2e", 0.7942, 0.25, 0.7081], ["O", "4f", 0.1466, 0.5013, 0.7247], ["H", "2e", 0.6348, 0.25, 0.4805], ["H", "2e", 0.7042, 0.25, 0.7808]], "relaxed_in": "r²SCAN+rVV10", "starting_structure": "a measured one from the Crystallography Open Database"}, "values": {"host_band_gap_eV": 2.65, "stable_charges": [1, 0, -1], "further_charges_may_be_stable": true, "transition_levels": [{"charges": "+1/0", "above_valence_band_eV": 0.28, "below_conduction_band_eV": 2.37}, {"charges": "0/-1", "above_valence_band_eV": 0.55, "below_conduction_band_eV": 2.1}]}, "ground_state": {"method": "r²SCAN+rVV10", "program": "our DFT code", "energy_above_hull_meV_per_atom": 30, "magnetic_order": "none"}, "notes_on_the_results": {"notes": ["As the Fermi level rises through the gap, the defect's charge goes from +1 to 0, then −1. (+1/0) lies 0.28 eV above the valence-band top and 2.37 eV below the conduction-band bottom. (0/−1) lies 0.55 eV above the valence-band top and 2.10 eV below the conduction-band bottom.", "Counting from the valence-band top, the study from r²SCAN+rVV10's energies, in the same gap, has (0/−1) at 0.83 eV. That study's energy at a charge of 0 isn't plain r²SCAN's, whose self-interaction tends to spread a carrier. The trapped hole's energy is taken from its orbital, as calculated in the same structure without that carrier.", "At a charge of −1, it has 2 H at 1.03 Å, where O had 1 H at 0.97 Å, and lies 0.4 Å off the site, and one H atom has moved 0.7 Å towards the defect's site. At a charge of 0, with one unpaired electron and 63% of the atoms' spin on one Sn and two O, it has 2 H at 1.03 Å, where O had 1 H at 0.97 Å, and lies 0.4 Å off the site, and one H atom has moved 0.8 Å towards the defect's site. At a charge of +1, it has 2 H at 1.03 Å, where O had 1 H at 0.97 Å, and lies 0.9 Å off the site, and 2 H atoms have moved 1.4 Å off their sites.", "At a charge of +1, HSE06 leaves a force of 0.8 eV/Å, net of any in the perfect cell, on an atom, so that state might gain up to some tenths of an eV by relaxing. With self-interaction taken out, the study in r²SCAN traps a hole 0.83 eV from the valence-band top, at a charge of 0. Methods can differ by half an eV or more on such a carrier, even on one structure.", "At a charge of +1 at least one starting structure didn't settle, or rearranged the whole cell, and is left out.", "No starting structure put a second hole into the first one's distortion, so a state with two may lie lower than any here, which would deepen its level or add one.", "HSE06 often makes so wide a gap too narrow, by a few tenths of an eV or, in the widest, by over 2 eV, so levels may lie further from one edge or both than is given, and one just inside the true gap may be missed.", "The remaining notes are on the crystal's structure and ground state.", "The crystal's relaxation began in space group P2_1 with 18 atoms in the primitive cell, and ended within 0.03 Å of the higher symmetry of space group P2_1/m."]}, "run_times": {"this_property": ["Our DFT code, r²SCAN single point (18 atoms, 36 k-points): 29 s on 4 vCPUs (AMD EPYC).", "Our DFT code, r²SCAN single point (18 atoms, 150 k-points): 12 s on 16 vCPUs (AMD EPYC).", "Our DFT code, r²SCAN single point with band energies, 2 runs (18 atoms, 36 k-points): 11 s (bands at 47 k-points) and 18 s (bands at 93 k-points) on 16 vCPUs (AMD EPYC).", "Our DFT code, r²SCAN single point with band energies (18 atoms, 36 k-points, bands at 27 k-points): 45 s on 4 vCPUs (AMD EPYC).", "Our DFT code, HSE06 single point with band energies (18 atoms, 36 k-points, bands at 2 k-points): 88 s on 16 vCPUs (AMD EPYC).", "Our DFT code, r²SCAN single point with band energies (18 atoms, 64 k-points, bands at 4 k-points): 38 s on 4 vCPUs (Intel Xeon).", "Our DFT code, r²SCAN DFPT Γ-point phonons, permittivity and Born charges with their ground state (18 atoms, 60 k-points, further k-points of its own for the field's response): 46 s on 16 vCPUs (AMD EPYC).", "pydefect, finite-size charge corrections, 31 runs: 1 to 5 s each on 4 vCPUs (AMD EPYC), summing to 83 s.", "Its runs, timed or not, include those on the perfect crystal, and the semilocal search for the defect's structures."]}}